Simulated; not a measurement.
{"formula": "MgMn3TiO8", "space_group": "Cm", "property": "magnetic ordering temperature, exchange couplings and magnons", "method": {"name": "r²SCAN+U (U = 1.7 eV on Mn and 1.4 eV on Ti) fit to collinear orders' energies, with a classical Monte Carlo", "program": "The DFT code and UppASD 6.0.2", "known_error": "On oxides and fluorides with a U it was mostly too low, and came within a quarter of the measured ordering temperature for 7 of 9 in our first test but only 1 of 11 in a second, where it gave 0.1 to 2 times the measured one, and it was far too high for a ferromagnetic iodide."}, "notes": ["These values belong to the calculated collinear order, which may well not be the real one, and another order would have others.", "The couplings are from the energies of collinear orders, with the relaxed crystal held. 24 runs were made, in cells of up to 26 atoms. The k-meshes have 32 to 64 points. The order's distortion, which is averaged out of the structure, is left out of these runs too. It lowers the calculated order, so the model can understate that order's stability and its ordering temperature.", "The model leaves out anisotropy, which can hold a collinear order against a small gain.", "The Curie–Weiss temperature is much rougher than an ordering temperature, and can have the wrong sign where couplings compete.", "A coupling's neighbours are the number of such pairs that an atom of its first site has, on average.", "With a U the couplings and magnons may still be too strong. Classical spins order too low, which can hide that in the temperature.", "An element's sites are numbered as they come in the structure.", "The remaining notes are on the crystal's structure and ground state.", "In our tests on oxides, the gap in r²SCAN with a U missed measured ones by 0.5 eV on average, and was about as often too wide as too narrow.", "r²SCAN+U can choose the wrong magnetic order, or give one to a crystal that really has none."], "caution": "Some of these results are doubtful; see the notes after them.", "structure": {"cell": {"a": 10.506, "b": 5.764, "c": 5.779, "beta": 122.88}, "sites": [["Mg", "2a", 0, 0, 0], ["Mn", "2a", 0.366, 0, 0.6158], ["Mn", "4b", 0.1149, 0.2548, 0.618], ["Ti", "2a", 0.3658, 0, 0.1318], ["O", "2a", 0.1336, 0, 0.8582], ["O", "2a", 0.1399, 0, 0.4154], ["O", "2a", 0.5802, 0, 0.8067], ["O", "2a", 0.5901, 0, 0.377], ["O", "4b", 0.3641, 0.2175, 0.374], ["O", "4b", 0.3656, 0.2255, 0.8669]], "relaxed_in": "r²SCAN+U (U = 1.7 eV on Mn and 1.4 eV on Ti)", "starting_structure": "a calculated one from the Materials Project"}, "values": {"neel_temperature_K": null, "mean_field_temperature_K": null, "curie_weiss_temperature_K": -25, "model_keeps_the_order": false, "magnon_bandwidth_meV": null, "mean_spins_with_what_they_induce_μB": {"Mn1": 3.0, "Mn2": 4.0}, "chief_couplings": [{"pair": "Mn2–Mn2", "distance_Å": 2.83, "neighbours": 1, "spins": "opposed", "J_meV": -33.3}, {"pair": "Mn2–Mn2", "distance_Å": 2.94, "neighbours": 1, "spins": "opposed", "J_meV": -15.0}, {"pair": "Mn2–Mn2", "distance_Å": 5.3, "neighbours": 2, "spins": "opposed", "J_meV": 1.0}, {"pair": "Mn2–Mn2", "distance_Å": 5.78, "neighbours": 2, "spins": "opposed", "J_meV": 1.4}, {"pair": "Mn1–Mn2", "distance_Å": 2.97, "neighbours": 2, "spins": "half opposed", "J_meV": 19.9}, {"pair": "Mn1–Mn2", "distance_Å": 3.03, "neighbours": 2, "spins": "half opposed", "J_meV": 4.3}, {"pair": "Mn1–Mn1", "distance_Å": 5.78, "neighbours": 2, "spins": "opposed", "J_meV": -2.3}]}, "ground_state": {"method": "r²SCAN+U", "program": "dft", "energy_above_hull_meV_per_atom": 92, "magnetic_order": "antiferromagnetic"}, "notes_on_the_results": {"notes": ["They are fitted to E = −Σ J e·e over pairs of unit vectors, so a positive J favours parallel spins. There are 16 couplings, out to 6.0 Å, which take in those of longer bonds. Of the couplings, 9 are too small to tell from none, and taken as none. The fit has no separate term for one bond within that reach, at 5.99 Å, so its coupling is either missing or taken in by others. The fit misses the energies by 0.96 meV per spin, where those energies span 49 meV per spin. With only 7 of the couplings it misses by 1.3, so the others may be standing in for something else, and the results are rough.", "All of one atom's couplings add up to: Mn1 +4.69, Mn2 +43.5 meV. In such a sum each counts as positive where it favours this order. In the model, parallel spins lie 14 meV per spin above this order, with the structure held.", "Cooled in UppASD, the model ends in a spiral or canted state, 5.2 meV per spin below this order. That gain is 25.2% of the cooled state's energy. In that state the Mn1–Mn2 pairs at 2.97 Å that are opposed in this order have a mean cosine of +0.27, and the Mn1–Mn2 pairs at 2.97 Å that are parallel in this order have a mean cosine of +0.26.", "In a classical Monte Carlo (UppASD) the cooled state orders at 62 K, against 206 K in mean field. Since that state isn't the collinear order that was calculated, neither of its temperatures is given as a value.", "With the same couplings, quantum spins that all had one S would have mean-field and Curie–Weiss temperatures (S + 1)/S times as large as these classical ones. But the model's moments differ in size, and if the real spins do too, no such factor holds.", "The remaining notes are on the crystal's structure and ground state.", "In rougher runs, whose k-points may differ, another magnetic order lies level with the one that is given, and has a gap in r²SCAN+U that is about 0.4 eV narrower.", "In its magnetic order, a distortion shifts atoms by up to 0.02 Å, which is averaged out in the structure that is given."]}, "run_times": {"this_property": ["r²SCAN+U single point, 13 runs (26 atoms, spin-polarised): from 15 s to 25 s (both of those: 36 k-points) on 16 vCPUs (AMD EPYC), summing to 4.2 min.", "r²SCAN+U single point, 11 runs (spin-polarised): from 22 s (13 atoms, 4×4×4 k-mesh) to 49 s (26 atoms, 32 k-points) on 4 vCPUs (AMD EPYC), summing to 7.0 min.", "UppASD, classical Heisenberg Monte Carlo temperature scan with the model's ground state (6 spins and 22 couplings per cell, supercells of some thousands of spins): 21 s on 16 vCPUs (Intel Xeon).", "Together these used 1.7 vCPU-hours."]}}